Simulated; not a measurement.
{"formula": "PdTiO4", "space_group": "I4_1md", "property": "point defect", "of": {"defect": "Pd vacancy"}, "method": {"name": "r²SCAN supercell at one k-point, searched from several starting structures in PBEsol, corrected for its size, and set against HSE06's band edges", "program": "VASP 6.6.1, with our DFT code for the band edges and the permittivity, and pydefect 0.10.1 for the correction"}, "notes": ["Charges from +2 to −4 were calculated, in a supercell of 96 atoms whose images lie 11.0 Å apart. There, at one mean-value k-point, away from Γ, VASP relaxed 41 defect structures with PBEsol, and then, with r²SCAN, the best at each charge that the defect held. A relaxation stops, often at its first step in the second functional, once it is predicted to gain under 4 meV more in the first or 8 meV in the second, and that gain is counted. One that runs out of steps may have up to 50 meV left. The size correction (after Kumagai and Oba) uses a static permittivity of 30 to 51 by axis.", "At a charge of −2 or above, the vacancy's holes can bond the anions around it in many ways. So further starting structures brought those anions together, or moved one towards the empty site. The most promising new structures, if any, were also relaxed in r²SCAN, and count where it finds them clearly lower. A still lower one isn't ruled out.", "Only the nearest neighbours are listed, so longer bonds may be left out."], "caution": "Some of these results are doubtful; see the notes after them.", "structure": {"cell": {"a": 6.477, "c": 6.044}, "sites": [["Pd", "4a", 0, 0, 0], ["Ti", "4a", 0, 0, 0.4919], ["O", "8b", 0, 0.305, 0.5038], ["O", "8b", 0, 0.306, 0.99]], "relaxed_in": "r²SCAN", "starting_structure": "a calculated one from the Alexandria database"}, "values": {"host_band_gap_eV": 2.16, "stable_charges": null, "transition_levels": [{"charges": "-3/-4", "above_valence_band_eV": null, "below_conduction_band_eV": null}], "formation_energy_with_fermi_level_at_valence_band_top_eV": {"+2": 2.95, "0": 4.51, "-3": null, "-4": 9.27}, "formation_energy_with_fermi_level_in_mid_gap_eV": null, "growth_for_these_energies": {"chemical_potentials_from_elements_at_0_K_eV": {"Pd": -1.06}, "in_equilibrium_with": ["the phases into which the crystal would decompose, in its place", "solid PdO₂ (structure by analogy)", "solid Pd₂O₃ from OQMD"]}}, "ground_state": {"method": "r²SCAN", "program": "our DFT code", "energy_above_hull_meV_per_atom": 27, "magnetic_order": "none"}, "notes_on_the_results": {"notes": ["Aligned by the mean electrostatic potential, HSE06's valence-band top lies 0.95 eV below r²SCAN's, and its conduction-band bottom 0.40 eV above r²SCAN's, whose gap is 0.81 eV with the supercell's settings. Unless it is said below, a deep level stays put while those edges move, so its depth changes by that edge's shift.", "The level (−3/−4) isn't settled: at a charge of −3, the search for a trapped hole found only one that has at most a quarter of its orbital on any one atom, and whose depth this method can't give. Such a carrier can still be a small polaron that one atom shares with its neighbours. By r²SCAN or r²SCAN+rVV10, with the self-interaction taken out, most that we examined had over two thirds of their orbital on seven atoms. Whatever that state's energy, the charges −2 and −4 cross 1.06 eV above the valence-band top and 1.09 eV below the conduction-band bottom.", "At a charge of −4, its 6 nearest O (at first 1.98 to 2.01 Å away) move about 0.1 Å outwards. At a charge of 0, one O atom nearby moves 1.6 Å, into the empty site, and then has 2 O at 1.38 to 1.49 Å. At a charge of +2, one O atom nearby moves 1.8 Å, into the empty site, and then has 1 O at 1.28 Å, while one other O atom moves 0.9 Å, and 4 atoms have between them formed 2 O–O bonds of 1.28 to 1.38 Å.", "At a charge of −2 it or the atoms near it can rearrange, but the best such structure that was found misses being stable by 0.26 eV where it comes nearest: its 6 nearest O (at first 1.98 to 2.01 Å away) move by up to 0.2 Å outwards and 0.4 Å inwards, and two O have formed a bond of 1.42 Å.", "By these energies the crystal can't form from O₂ at 1000 K and 1 bar (−1.10 eV for O), so, of the growths that its competing phases allow, the one that needs the least of that gas is taken, whether or not it is the best. These energies put the crystal 27 meV per atom above its competing phases of other formulas, which is within the functional's error, so it is taken as level with them, which narrows the chemical potentials' range or fixes them.", "The following capture's numbers are only for information, and aren't settled, since the energy of one of its two charges isn't. At a charge of +1 the defect can capture a hole from the valence-band top, which frees 1.17 eV. The atoms then move, by 1.7 amu^½ Å in mass-weighted distance, and give 0.39 eV to phonons, so the emission peaks at 0.78 eV. Of that relaxation, 0.14 eV is the correction for the cell's size, mostly for the ions' polarisation beyond it. The motion and its forces are only those within the cell. By the forces that set off that motion, the phonons' mean energy is 66 meV, and so the Huang–Rhys factor is 5.9. That makes the band 0.38 eV wide at half its height in the cold, and 0.41 eV at 300 K. The two states' parabolas cross 0.40 eV up, which is the classical barrier to capture without light. Any error in HSE06's gap passes into these energies. This capture is at the level (+2/+1), 1.17 eV above the valence-band top and 0.99 eV below the conduction-band bottom. That isn't among the levels above, since the state at a charge of +1 misses being stable by 0.39 eV where it comes nearest. In that state, with one unpaired electron and 57% of the atoms' spin on one O, one O atom nearby moves 1.8 Å, into the empty site, and then has 1 O at 1.30 Å, while one other O atom moves 0.9 Å, and 4 atoms have between them formed 2 O–O bonds of 1.30 to 1.41 Å.", "These further numbers aren't settled. By r²SCAN's own states, at +2, +1, 0, −1, −2 and −4, (0/−4) lies 0.97 eV below the conduction-band bottom. At a charge of −3 the search for a trapped hole found one that is bound by 0.42 eV, but only 22% of it lies on its leading atom. The distortion that traps the hole costs 0.37 eV, so that its light would peak at 1.36 eV.", "Whether a charge more positive than −3 is stable isn't known, since that turns on an energy that this method can't give.", "These numbers aren't settled, and are only for information. The charges that came out stable are +2, 0 and −4. With the Fermi level at the valence-band top, the formation energy came out at 4.11 eV at a charge of +1, 6.12 eV at −1, 7.15 eV at −2 and 9.05 eV or less at −3. A bound isn't a run's energy, but that of the next charge with a weakly bound carrier added. Counted from the valence-band top, the runs put the level (+2/0) at 0.78 eV and the level (0/−4) at 1.19 eV. In mid-gap the formation energy came out at 4.51 eV.", "The remaining notes are on the crystal's structure and ground state.", "In our tests on compounds of Rh, Ir, Pd, Pt or Au with oxygen or a halogen, so narrow a gap in r²SCAN was typically 45 to 65% narrower than HSE06's, which may itself be too wide."], "on_the_method": {"known_error": "This sort of defect wasn't checked systematically, but donors' levels deeper than 0.1 eV were 0.4 eV from measured ones on average, and anion vacancies' 0.6 eV; formation energies were 0.5 eV off for Schottky and Frenkel pairs, nearly all in halides, and a like calculation of neutral oxygen vacancies was 0.8 eV off."}}, "run_times": {"this_property": ["Our DFT code, r²SCAN single point (12 atoms, 72 k-points): 9 s on 4 vCPUs (Intel Xeon).", "Our DFT code, HSE06 single point with band energies (12 atoms, 5×5×5 k-mesh, bands at 5 k-points): 54 s on 16 vCPUs (Intel Xeon).", "Our DFT code, r²SCAN single point with band energies (12 atoms, 192 k-points, bands at 4 k-points): 11 s on 4 vCPUs (Intel Xeon).", "Our DFT code, r²SCAN DFPT Γ-point phonons, permittivity and Born charges with their ground state (12 atoms, 192 k-points, further k-points of its own for the field's response): 56 s on 16 vCPUs (Intel Xeon).", "pydefect, finite-size charge corrections, 45 runs: 2 to 4 s each on 4 vCPUs, summing to 2.0 min.", "Its runs, timed or not, include those on the perfect crystal, and any on an element, but not those behind its hull of competing phases."]}}